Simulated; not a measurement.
{"formula": "ZnS", "space_group": "P6_3mc", "property": "piezoelectric response", "method": {"name": "r²SCAN, from the Berry phases and stresses of strained cells, the Born charges and the vibrations at Γ, at 0 K", "program": "dft", "known_error": "In our tests of r²SCAN on three crystals like wurtzite, d₃₃ was 2 to 20% from the measured one, and a soft crystal's coefficients, or those whose electrons' and atoms' parts largely cancel, can be much further off."}, "notes": ["The coefficients are the independent ones of one domain, in Voigt's notation, with x along a and y in the plane of a and b. e is for a held strain, and d for a free crystal.", "The remaining notes are on the crystal's structure and ground state.", "The gap in r²SCAN is typically 20 to 30% too narrow, by our tests."], "caution": "Some of these results are doubtful; see the notes after them.", "structure": {"cell": {"a": 3.806, "c": 6.245}, "sites": [["Zn", "2b", "1/3", "2/3", 0], ["S", "2b", "1/3", "2/3", 0.3743]], "relaxed_in": "r²SCAN", "starting_structure": "a measured one from the Crystallography Open Database"}, "values": {"largest_longitudinal_e_C_per_m2": 0.17, "largest_longitudinal_d_pC_per_N": 1.9, "largest_shear_d_pC_per_N": 3.7, "size_of_hydrostatic_d_pC_per_N": 0.6, "largest_longitudinal_g_mV_m_per_N": 23.9, "largest_thickness_coupling_k2_percent": 0.3, "largest_shear_thickness_coupling_k2_percent": 0.6, "largest_clamped_film_e31f_C_per_m2": 0.2, "largest_harvesting_figure_GPa": 0.5, "e_C_per_m2": {"e15": -0.11, "e31": -0.15, "e33": 0.17}, "d_pC_per_N": {"d15": -3.7, "d31": -1.2, "d33": 1.9}, "elastic_constants_GPa": {"C11": 128, "C12": 59.1, "C13": 45.0, "C33": 152, "C44": 29.6}}, "measured": ["Measured: C11 131.2 GPa.", "Measured: C11 122 GPa (single crystal, ultrasonic).", "Measured: C12 59 GPa (single crystal, ultrasonic).", "Measured: C12 60 GPa (single crystal, ultrasonic).", "Measured: C13 50.9 GPa.", "Measured: C13 45 GPa (single crystal, ultrasonic).", "Measured: C33 140 GPa (single crystal, ultrasonic).", "Measured: C33 138 GPa (single crystal, ultrasonic).", "Measured: C44 28.6 GPa.", "Measured: C44 28 GPa (single crystal, ultrasonic)."], "ground_state": {"method": "r²SCAN", "program": "dft", "energy_above_hull_meV_per_atom": 0, "magnetic_order": "none"}, "notes_on_the_results": {"notes": ["The longitudinal e is largest in size along c, at +0.17 C/m². Of that, −0.73 comes from the electrons with the atoms held, and +0.90 from the atoms' shifts, which follow the vibration at 271 cm⁻¹ (67% S and 33% Zn, by kinetic energy).", "A plate's most nearly longitudinal thickness vibration has a coupling k² of up to 0.3%, with the plate's normal along c. Along it, the static permittivity with the cell held is 8.7, and the stiffness against stretching is 152 GPa. A shear thickness vibration's k² is up to 0.6%, with the normal along any direction 32° from c.", "In a film that its substrate holds in the plane, the transverse coefficient e₃₁,f, which is the charge on its faces for a stretch in the plane, is up to 0.20 C/m² in size, with the film's normal along c. The harvesting figure e₃₁,f²/ε is up to 0.5 GPa, with the normal along c, where the film's relative permittivity is 8.8.", "In size, the largest longitudinal d is 1.9 pC/N, along c. The largest voltage coefficient g of a plate with electrodes on its faces, which is d over the free crystal's permittivity, both along its normal, is 23.9 mV m/N, along c. The largest shear coefficient of any cut is 3.7 pC/N in size, with the field along any direction normal to c, and the shear in a plane that contains the field. The hydrostatic coefficient, which is the polarisation that an equal pressure on all sides gives, is 0.6 pC/N in size. For a field along the polar axis, in whichever sense gives the larger result, the least of the three principal strain coefficients is −1.2 pC/N.", "The electrons' and the atoms' parts largely cancel, so e and the figures that follow from it are rough."]}, "run_times": {"this_property": ["r²SCAN DFPT Γ-point phonons, permittivity and Born charges with their ground state (4 atoms, 245 k-points, 384-point k-mesh for the field's response in a reduced basis): 3.4 min on 4 vCPUs (Intel Xeon).", "r²SCAN single point with Berry-phase polarisation, 5 runs (4 atoms, 196 k-points): 5 to 9 s each on 4 vCPUs (AMD EPYC), summing to 33 s.", "Together these used 16 vCPU-minutes."]}}